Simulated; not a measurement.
{"formula": "Tl2MnF5·H2O", "space_group": "Cmcm", "property": "phonon spectrum", "method": {"name": "harmonic phonons by finite displacements in r²SCAN+U+rVV10", "program": "The DFT code for the forces and phonopy 4.13 for the interpolation, with our own scripts for the force constants and sums", "known_error": "In our tests of r²SCAN on magnetic insulators, mostly with a U, the highest optical frequency at Γ, without any longitudinal shift, was typically 1% from the measured one and at worst 35% (17 crystals), and the entropy, which lacks the spins' part, up to 22% too low (4)."}, "notes": ["The force constants are from frozen waves at 6 distinct wavevectors, on a superlattice that is at least 12 Å across.", "The LO–TO splitting is from Born charges and ε∞ found by perturbation theory with PBEsol+U, on the crystal as relaxed in PBEsol+U, with a U of 3.9 eV on Mn, so the longitudinal modes and the highest frequency are less sure than the rest.", "The optical frequencies at Γ are without the shift of the longitudinal modes.", "The sums over the modes are given whether or not the crystal survives to each temperature, and leave out anharmonicity, thermal expansion and the spins' part.", "An instability between the calculated wavevectors could be missed, as could a weak one to a uniform strain.", "The Debye temperature is that of a Debye spectrum with the same mean frequency, and can lie far from the usual one, which rests on the sound waves.", "The dispersion's lines are in the reciprocal axes of the conventional cell, and run from Γ up to the wave that doubles the primitive cell. A point with * is interpolated, which is least sure for the lowest branches, and can make a real mode imaginary. At ζ = 0 the longitudinal modes have their shift for that direction.", "Wavevectors q are in the reciprocal axes of the conventional cell.", "The vibrations are calculated without spin–orbit coupling, which can shift them with such heavy atoms.", "The remaining notes are on the crystal's structure and ground state.", "In our tests on five chlorides and bromides, the gap in r²SCAN with a U was up to 1.5 eV too narrow. We have tested no fluoride, whose gap may be several eV too narrow.", "r²SCAN+U+rVV10 can choose the wrong magnetic order, or give one to a crystal that really has none."], "structure": {"cell": {"a": 9.336, "b": 7.719, "c": 8.394}, "sites": [["Tl", "8g", 0.2112, 0.293, 0.25], ["Mn", "4a", 0, 0, 0], ["O", "4c", 0, 0.5426, 0.25], ["H", "8f", 0, 0.3816, 0.6565], ["F", "4c", 0, -0.0048, 0.25], ["F", "8e", 0.1988, 0, 0], ["F", "8f", 0, 0.243, 0.005]], "relaxed_in": "r²SCAN+U+rVV10 (U = 1.7 eV on Mn)", "starting_structure": "a calculated one from the Materials Project"}, "values": {"has_imaginary_modes": false, "highest_frequency_cm-1": 3535, "optical_frequencies_at_gamma_cm-1": [18, 36, 40, 42, 46, 48, 48, 54, 61, 71, 71, 71, 76, 84, 88, 95, 103, 110, 134, 135, 144, 147, 161, 166, 176, 188, 198, 204, 204, 219, 226, 239, 243, 250, 252, 254, 257, 274, 275, 290, 320, 342, 358, 383, 390, 517, 529, 530, 535, 552, 555, 568, 619, 709, 712, 745, 762, 1624, 1645, 3454, 3465, 3506, 3511], "highest_longitudinal_frequency_at_gamma_cm-1": 3535, "frequencies_at_zone_boundary_cm-1": {"q = (0, 0, 1/2)": [19, 19, 30, 30, 41, 41, 50, 50, 51, 51, 58, 58, 68, 68, 76, 76, 87, 87, 116, 116, 134, 134, 137, 137, 141, 141, 169, 169, 199, 199, 199, 199, 228, 228, 238, 238, 252, 252, 272, 272, 274, 274, 328, 328, 336, 336, 407, 407, 527, 527, 533, 533, 554, 554, 599, 599, 710, 710, 755, 755, 1634, 1634, 3459, 3459, 3519, 3519], "q = (1/2, 1/2, 0)": [26, 28, 32, 37, 37, 44, 49, 50, 52, 52, 56, 64, 70, 72, 83, 89, 91, 93, 96, 97, 113, 129, 149, 154, 158, 163, 167, 174, 177, 195, 201, 212, 227, 239, 246, 248, 258, 261, 262, 265, 271, 283, 293, 328, 330, 345, 384, 391, 516, 528, 530, 542, 552, 566, 587, 622, 713, 718, 744, 760, 1623, 1645, 3450, 3467, 3507, 3509], "q = (1/2, 1/2, 1/2)": [28, 28, 36, 36, 42, 42, 48, 48, 52, 52, 61, 61, 69, 69, 74, 74, 89, 89, 120, 120, 132, 132, 139, 139, 153, 153, 167, 167, 196, 196, 209, 209, 224, 224, 252, 252, 260, 260, 263, 263, 284, 284, 303, 303, 336, 336, 391, 391, 526, 526, 536, 536, 560, 560, 602, 602, 712, 712, 753, 753, 1633, 1633, 3456, 3456, 3512, 3512], "q = (1, 0, 0)": [32, 35, 36, 40, 41, 42, 44, 46, 53, 58, 61, 74, 77, 82, 83, 87, 91, 91, 97, 97, 113, 139, 159, 161, 164, 166, 169, 169, 179, 189, 208, 224, 225, 250, 251, 257, 259, 260, 267, 270, 273, 273, 299, 314, 333, 371, 386, 391, 515, 528, 529, 544, 550, 566, 574, 619, 696, 724, 742, 758, 1620, 1644, 3451, 3454, 3506, 3511], "q = (1, 0, 1/2)": [32, 32, 36, 36, 43, 43, 45, 45, 58, 58, 63, 63, 74, 74, 77, 77, 91, 91, 117, 117, 136, 136, 139, 139, 169, 169, 169, 169, 191, 191, 219, 219, 229, 229, 257, 257, 262, 262, 271, 271, 284, 284, 287, 287, 352, 352, 391, 391, 525, 525, 536, 536, 561, 561, 595, 595, 705, 705, 753, 753, 1632, 1632, 3452, 3452, 3510, 3510]}, "dispersion_cm-1": {"(ζ, 0, 0)": {"ζ = 0": [0, 0, 0, 18, 36, 40, 44, 46, 48, 48, 54, 61, 71, 71, 76, 84, 88, 95, 95, 103, 110, 135, 144, 147, 158, 161, 176, 176, 188, 198, 204, 204, 219, 226, 239, 243, 250, 252, 254, 266, 274, 275, 290, 320, 342, 358, 383, 390, 517, 529, 530, 535, 555, 568, 594, 619, 709, 739, 745, 762, 1624, 1645, 3454, 3465, 3506, 3511], "ζ = 1/2*": [19, 24, 34, 40, 40, 44, 44, 50, 52, 54, 58, 59, 67, 74, 78, 82, 89, 98, 100, 102, 115, 141, 150, 158, 159, 162, 171, 176, 177, 191, 204, 222, 226, 232, 246, 251, 254, 258, 260, 267, 271, 274, 295, 326, 337, 357, 384, 391, 518, 529, 529, 538, 553, 567, 582, 621, 704, 731, 744, 760, 1622, 1645, 3453, 3459, 3506, 3511], "ζ = 1": [32, 35, 36, 40, 41, 42, 44, 46, 53, 58, 61, 74, 77, 82, 83, 87, 91, 91, 97, 97, 113, 139, 159, 161, 164, 166, 169, 169, 179, 189, 208, 224, 225, 250, 251, 257, 259, 260, 267, 270, 273, 273, 299, 314, 333, 371, 386, 391, 515, 528, 529, 544, 550, 566, 574, 619, 696, 724, 742, 758, 1620, 1644, 3451, 3454, 3506, 3511]}, "(0, ζ, 0)": {"ζ = 0": [0, 0, 0, 18, 36, 40, 42, 46, 48, 49, 54, 61, 71, 71, 76, 84, 88, 95, 103, 110, 119, 134, 135, 144, 148, 161, 166, 177, 188, 198, 204, 204, 219, 226, 241, 243, 250, 252, 254, 257, 275, 283, 290, 320, 342, 358, 383, 390, 517, 529, 530, 552, 555, 568, 580, 619, 709, 712, 745, 762, 1626, 1645, 3454, 3487, 3506, 3511], "ζ = 1/2*": [25, 33, 34, 35, 37, 46, 49, 50, 51, 52, 55, 58, 67, 74, 83, 86, 90, 93, 97, 103, 111, 130, 150, 153, 159, 164, 167, 169, 176, 192, 206, 212, 227, 239, 246, 248, 255, 257, 261, 263, 272, 287, 294, 329, 333, 350, 384, 391, 513, 527, 530, 552, 562, 566, 568, 620, 707, 719, 744, 761, 1623, 1645, 3449, 3472, 3507, 3510], "ζ = 1": [32, 35, 36, 40, 41, 42, 44, 46, 53, 58, 61, 74, 77, 82, 83, 87, 91, 91, 97, 97, 113, 139, 159, 161, 164, 166, 169, 169, 179, 189, 208, 224, 225, 250, 251, 257, 259, 260, 267, 270, 273, 273, 299, 314, 333, 371, 386, 391, 515, 528, 529, 544, 550, 566, 574, 619, 696, 724, 742, 758, 1620, 1644, 3451, 3454, 3506, 3511]}, "(0, 0, ζ)": {"ζ = 0": [0, 0, 0, 18, 36, 40, 42, 46, 48, 48, 54, 61, 71, 71, 71, 84, 88, 95, 102, 106, 110, 134, 135, 144, 147, 163, 166, 176, 188, 198, 204, 204, 221, 226, 239, 243, 250, 252, 257, 273, 274, 290, 320, 320, 342, 358, 383, 428, 517, 529, 531, 535, 552, 555, 576, 619, 709, 712, 745, 762, 1624, 1645, 3454, 3465, 3511, 3535], "ζ = 1/4*": [13, 18, 20, 33, 38, 40, 42, 47, 49, 51, 54, 63, 67, 71, 73, 80, 87, 91, 106, 118, 119, 131, 135, 135, 149, 155, 164, 176, 193, 199, 201, 202, 223, 229, 238, 242, 252, 252, 260, 274, 274, 285, 323, 323, 340, 348, 392, 421, 521, 529, 532, 535, 553, 555, 583, 613, 710, 711, 748, 760, 1627, 1642, 3456, 3463, 3513, 3530], "ζ = 1/2": [19, 19, 30, 30, 41, 41, 50, 50, 51, 51, 58, 58, 68, 68, 76, 76, 87, 87, 116, 116, 134, 134, 137, 137, 141, 141, 169, 169, 199, 199, 199, 199, 228, 228, 238, 238, 252, 252, 272, 272, 274, 274, 328, 328, 336, 336, 407, 407, 527, 527, 533, 533, 554, 554, 599, 599, 710, 710, 755, 755, 1634, 1634, 3459, 3459, 3519, 3519]}}, "density_of_states": {"bin_width_cm-1": 200, "percent_of_modes": [46, 27, 11, 8, 0, 0, 0, 0, 3, 0, 0, 0, 0, 0, 0, 0, 0, 6]}, "mean_frequency_cm-1": 492, "mean_frequency_by_element_cm-1": {"Tl": 50, "Mn": 300, "O": 355, "H": 1689, "F": 255}, "debye_temperature_of_the_mean_frequency_K": 943, "widest_gap_cm-1": 1804, "branch_groups": [{"branches": 46, "range_cm-1": [0, 371], "kinetic_energy_percent": {"F": 52, "Tl": 26, "O": 12}}, {"branches": 2, "range_cm-1": [383, 428], "kinetic_energy_percent": {"F": 93}}, {"branches": 8, "range_cm-1": [513, 622], "kinetic_energy_percent": {"F": 52, "H": 25, "Mn": 22}}, {"branches": 4, "range_cm-1": [696, 762], "kinetic_energy_percent": {"H": 96}}, {"branches": 2, "range_cm-1": [1620, 1645], "kinetic_energy_percent": {"H": 93}}, {"branches": 2, "range_cm-1": [3449, 3487], "kinetic_energy_percent": {"H": 96}}, {"branches": 2, "range_cm-1": [3506, 3535], "kinetic_energy_percent": {"H": 92}}], "zero_point_energy_meV_per_atom": 91.4, "vibrational_free_energy_meV_per_atom": {"50 K": 90, "100 K": 86, "200 K": 68, "298 K": 43, "600 K": -72, "1000 K": -277}, "vibrational_entropy_J_per_K_mol_atoms": {"50 K": 5.2, "100 K": 11.6, "200 K": 21.6, "298 K": 28.8, "600 K": 43.3, "1000 K": 54.8}, "isochoric_heat_capacity_J_per_K_mol_atoms": {"50 K": 6.9, "100 K": 11.7, "200 K": 16.8, "298 K": 19.2, "600 K": 21.9, "1000 K": 23.0}, "isochoric_specific_heat_at_298_K_J_per_g_K": 0.367, "mean_on_site_force_constant_N_per_m": {"Tl": 39, "Mn": 404, "O": 542, "H": 265, "F": 97}, "rms_displacement_along_one_axis_at_298_K_Å": {"Tl": 0.151, "Mn": 0.111, "O": 0.164, "H": 0.193, "F": 0.157}, "rms_displacement_along_one_axis_at_0_K_Å": {"Tl": 0.044, "Mn": 0.044, "O": 0.079, "H": 0.141, "F": 0.073}, "rms_displacement_by_axis_at_298_K_Å": {"Tl": {"a": 0.155, "b": 0.155, "c": 0.144}, "Mn": {"a": 0.124, "b": 0.12, "c": 0.084}, "O": {"a": 0.193, "b": 0.148, "c": 0.145}, "H": {"a": 0.212, "b": 0.193, "c": 0.173}, "F": {"a": 0.168, "b": 0.164, "c": 0.138}}}, "ground_state": {"method": "r²SCAN+U+rVV10", "program": "dft", "energy_above_hull_meV_per_atom": 0, "magnetic_order": "antiferromagnetic"}, "notes_on_the_results": {"notes": ["The zone's boundary is listed only where a wave doubles the cell. The softest mode there has 83% of its kinetic energy on Tl, and moves the atoms mostly along a. O moves furthest.", "The forces are those of its calculated antiferromagnetic order at 0 K."]}, "run_times": {"this_property": ["r²SCAN+U+rVV10 single point, 94 runs (spin-polarised): from 23 s (22 atoms, 128 k-points) to 2.1 min (44 atoms, 4×4×4 k-mesh) on 16 vCPUs (AMD EPYC), summing to 2.1 h.", "PBEsol+U single point, 4 runs (22 atoms, spin-polarised): from 9 s (16 k-points, light settings) to 17 s (32 k-points) on 4 vCPUs (AMD EPYC), summing to 51 s.", "PBEsol+U search for the lowest filling of the orbitals, 2 runs (22 atoms, 8 k-points, spin-polarised, light settings): 8 to 9 s each on 4 vCPUs (AMD EPYC).", "PBEsol+U relaxation, 2 runs (22 atoms, spin-polarised): 22 s (128 k-points, 2 steps) and 27 s (32 k-points, 11 steps) on 16 vCPUs (AMD EPYC).", "PBEsol+U single point with band energies, 2 runs (22 atoms, 128 k-points, spin-polarised): 17 s (bands at 5 k-points) and 21 s (bands at 75 k-points) on 16 vCPUs (AMD EPYC).", "PBEsol+U DFPT permittivity and Born charges with their ground state (22 atoms, 60 k-points, further k-points of its own for the field's response, spin-polarised): 56 s on 16 vCPUs (AMD EPYC).", "phonopy, phonon spectrum and thermal properties from given force constants (22 atoms): 5 s on 4 vCPUs (AMD EPYC).", "phonopy, phonon density of states from given force constants (22 atoms): 2 s on 4 vCPUs (AMD EPYC).", "phonopy, phonon dispersion from given force constants (22 atoms): 2 s on 4 vCPUs (AMD EPYC).", "Together these used 34 vCPU-hours."]}}